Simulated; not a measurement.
{"formula": "BaLa2In2", "space_group": "P4/mbm", "property": "magnetic ground state among collinear orders", "method": {"name": "r²SCAN", "program": "dft", "known_error": "On metals with no moment on V to Ni or in an f shell in our tests, it told rightly whether a magnet has a net moment or is an antiferromagnet in 4 of 7, gave moments to 7 of 18 that have no magnetic order, and made weak magnets' moments several times too large. Its competing phases and elements may have used any of our builds. Put on one zero, their energies agreed within 0.13 meV per atom in nine of ten, but about one magnetic run in fifty ended in another state."}, "notes": ["The moments are spins alone, and a site's is that within a sphere whose radius is about 0.4 of its atom's shortest bond.", "The polarisation is averaged over about 0.1 eV."], "caution": "Some of these results are doubtful; see the notes after them.", "structure": {"cell": {"a": 9.657, "c": 3.67}, "sites": [["Ba", "2a", 0, 0, 0], ["La", "4g", 0.1175, 0.6175, 0], ["In", "4h", 0.3231, 0.8231, 0.5]], "relaxed_in": "r²SCAN", "starting_structure": "a calculated one from the Alexandria database"}, "values": {"magnetic_order": "ferromagnetic", "kind_of_order_is_decided_in_this_method": false, "net_moment_μB_per_formula_unit": 0.35, "magnetisation_T": 0.024, "site_moments_μB": {"La": 0.07}, "spin_polarisation_at_fermi_level_percent": 16, "list_of_orders": [{"order": "parallel spins", "energy_meV_per_magnetic_atom": 0}, {"order": "no moments", "energy_meV_per_magnetic_atom": 2.2}]}, "ground_state": {"method": "r²SCAN", "program": "dft", "energy_above_hull_meV_per_atom": 43}, "notes_on_the_results": {"notes": ["By their coarse meshes of k-points, the list's energies can be several meV off.", "The magnetic order is undecided, since the lowest states are too close to rank with confidence. One of them has no moments, and the values are for another. DFT often gives a metal weak moments that the real one lacks, so this one's may not be real.", "This is the lowest state found from seven collinear starts. The list's distances and energies, per La, are from rougher runs with fewer k-points, on the structure relaxed from parallel spins. With the full k-points, and relaxed only where that promised a gain, the best other state lies 2.3 meV per La higher."]}}